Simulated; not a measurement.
{"formula": "HfTi5Mn4", "space_group": "P4/mmm", "property": "optical response and colour of a metal", "method": {"name": "r²SCAN", "program": "dft", "known_error": "In our tests on 21 metals, its reflectance near 633 nm missed the measured one by 4 percentage points in the median, but by 19 to 28 in copper, TiN and AuAl₂, and in an earlier test by 38 in VN."}, "notes": ["The spectrum is that of independent particles, without local fields or spin–orbit coupling. The free electrons' damping isn't calculated, but taken as 0.1 eV. The transitions between bands are smeared by 0.1 eV, and their lifetimes, which would smooth peaks and dips, are left out.", "A reflectance is a flat surface's at normal incidence, and the colour is that of its mirror reflection in daylight. They and ε are means over polarisations. The film is free-standing and has that mean ε, and the sunlight is AM1.5G. The sphere is far smaller than the wavelength, and a value for a range is a mean over photon energy. The dip is the lowest clear local minimum from 390 to 750 nm, and its place is only rough.", "These are the figures of the magnetic order that is given, and can change much with that order. The plasma energy and colour can be far off if the moments are false.", "The lowest plasmon is taken as the first energy at which ε₁ rises through zero with an ε₂ under 2, or under 5 if that zero is sharp. The strongest peak of energy loss can lie far higher. Over 8 eV ε₁ often grazes zero, so the plasmon can be many eV wide, and another zero could have counted. Its energy hasn't been tested against measurement.", "The remaining notes are on the crystal's structure and ground state.", "r²SCAN can give a metal moments that are too large, or that the real one lacks, and can choose the wrong order."], "caution": "The crystal's structure or ground state is in some doubt; see the notes after the results.", "structure": {"cell": {"a": 3.041, "c": 16.152}, "sites": [["Hf", "1a", 0, 0, 0], ["Ti", "1d", 0.5, 0.5, 0.5], ["Ti", "2h", 0.5, 0.5, 0.1314], ["Ti", "2h", 0.5, 0.5, 0.3098], ["Mn", "2g", 0, 0, 0.2191], ["Mn", "2g", 0, 0, 0.4069]], "relaxed_in": "r²SCAN", "starting_structure": "a calculated one from the Alexandria database"}, "values": {"unscreened_plasma_energy_of_free_electrons_eV": 3.99, "least_unscreened_plasma_energy_over_polarisations_eV": 2.22, "polarisation_of_plasmon_and_onset": "across c", "lowest_plasmon_eV": 9.58, "interband_onset_eV": null, "reflectance_percent": {"450 nm": 48, "550 nm": 47, "633 nm": 49, "650 nm": 49}, "permittivity_at_633_nm": {"ε1": 2.4, "ε2": 17}, "dip_in_reflectance": {"wavelength_nm": 560, "reflectance_percent": 47}, "interband_ε2": {"0.5 eV": 81, "0.75 eV": 51, "1 eV": 37, "1.25 eV": 29, "1.5 eV": 22, "2 eV": 17, "3 eV": 20, "5 eV": 9.7}, "colour_CIELAB": {"L*": 75, "a*": 1, "b*": -1, "C*": 1}, "sunlight_absorbed_by_an_opaque_piece_percent": 42, "daylight_through_a_10_nm_film_percent": 26, "width_of_hyperbolic_range_eV": 0.0, "absorption_of_a_small_sphere_in_water_um2_per_um3": {"400 to 700 nm": 12, "700 to 1350 nm": 5.8}, "mean_interband_ε2_from_800_to_2500_nm": 40}, "ground_state": {"method": "r²SCAN", "program": "dft", "energy_above_hull_meV_per_atom": 44, "magnetic_order": "ferrimagnetic", "kind_of_order_is_decided_in_this_method": false}, "notes_on_the_results": {"notes": ["The free electrons' plasma energy is 3.99 eV (4.6 across c and 2.2 along c). The plasmon is given for light polarised across c, where the crystal conducts best. That polarisation's ε₁ first rises through zero at 1.77 eV, but with an ε₂ of 17 that is too damped to count as a plasmon. The lowest zero that is sharp, or has little loss, is the plasmon at 9.58 eV.", "Up to 8 eV, the mean ε₂ of the transitions between bands has local peaks of 23 at 3.7 eV and 3.7 at 7.5 eV. For light polarised across c, the ε₂ of the transitions between bands is already over 1 at 0.3 eV, the lowest energy that is looked at, so no onset is given. A clear window, in which it stays under 1 just above the plasmon, is looked for only where the plasmon lies under 5 eV.", "At 633 nm, depending on the polarisation, it reflects 48% across c and 51% along c, a contrast of 3 points.", "The absorption of a small sphere of it in water has no strong, clear peak between 0.5 and 5 eV, but rises to 46 μm² per μm³ by 5 eV. The sphere's plasmon needs ε₁ near −3.5 and a small ε₂.", "From 1.78 eV to 1.92 eV, ε₁ is negative for one polarisation and positive for another, and that is the widest of several such stretches. But to count as hyperbolic it has to be larger in size than ε₂ in both, and no such range is 0.05 eV wide. Within that stretch it comes nearest at 1.83 eV, where ε is 1.2 + 17i across c and −1.3 + 18i along c.", "The remaining notes are on the crystal's structure and ground state.", "The magnetic order is undecided, since the lowest states are too close to rank with confidence."]}, "run_times": {"this_property": ["r²SCAN single point with independent-particle optics (10 atoms, 576 k-points, 288-point k-mesh for the optics, 172 bands, k·p interpolation between the k-points, spin-polarised): 4.9 min on 4 vCPUs (AMD EPYC)."]}}